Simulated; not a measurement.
{"formula": "Co3Ni2Pt4", "space_group": "C2/m", "property": "plasma frequency and Fermi velocity", "method": {"name": "r²SCAN", "program": "The DFT code and BoltzTraP2 26.3.1", "known_error": "In our tests on 28 metals, its plasma frequencies missed the measured ones by 13% in the median and were mostly too high, most of all in the magnets Fe and FeSn, at 1.7 and 2.6 times the measured."}, "notes": ["BoltzTraP2 interpolated the bands from 3588 irreducible k-points. The sums over the Fermi surface are at 300 K, without spin–orbit coupling. The plasma frequency is Drude's, unscreened. All electrons are taken to have one mean free path λ, which isn't calculated. Correlations that make electrons heavier are left out.", "These are the figures of the magnetic order that is given, and can change much with that order.", "The remaining notes are on the crystal's structure and ground state.", "r²SCAN puts the magnetic metals Cr, Fe and Co too low in energy beside many of their compounds, so one that has been made can seem unstable, most of all where that element is among its competing phases.", "r²SCAN can give a metal moments that are too large, or that the real one lacks, and can choose the wrong order."], "structure": {"cell": {"a": 8.142, "b": 3.797, "c": 7.867, "beta": 105.76}, "sites": [["Co", "2a", 0, 0, 0], ["Co", "4i", 0.3322, 0, 0.4491], ["Ni", "4i", 0.3285, 0, 0.7709], ["Pt", "4i", 0.0079, 0, 0.3338], ["Pt", "4i", 0.3327, 0, 0.112]], "relaxed_in": "r²SCAN", "starting_structure": "a calculated one from the Alexandria database"}, "values": {"plasma_frequency_eV": 5.01, "rms_fermi_velocity_1e5_m_per_s": 4.38, "resistivity_times_mean_free_path_1e-16_ohm_m2": 11.6, "lowest_plasma_frequency_eV": 4.78, "highest_plasma_frequency_eV": 5.28, "resistivity_times_mean_free_path_along_best_axis_1e-16_ohm_m2": 11.0, "resistivity_times_mean_free_path_along_worst_axis_1e-16_ohm_m2": 12.2, "spin_polarisation_of_current_percent": 55}, "ground_state": {"method": "r²SCAN", "program": "dft", "energy_above_hull_meV_per_atom": 19, "magnetic_order": "ferromagnetic"}, "notes_on_the_results": {"notes": ["The plasma frequency is 5.28 eV at 8° from [10−1], 4.96 at 10° from [101] and 4.78 along b, with a root mean square of 5.01.", "The resistivity times λ is 11.0 × 10⁻¹⁶ Ω m² at 9° from [10−1], 11.6 along b and 12.2 at 7° from [101], with a harmonic mean of 11.6.", "The mean plasma frequency is 4.40 eV for the majority spin and 2.39 eV for the minority spin, which add in squares. In these sums the two spins have 0.12 and 0.53 states per eV and atom, with root-mean-square velocities of 9.12 and 2.30 × 10⁵ m/s. With one relaxation time, the current's spin polarisation is 55%, in favour of the majority spin."]}, "run_times": {"this_property": ["r²SCAN single point with band energies, 19 runs (9 atoms, 768 k-points, spin-polarised): from 34 s (bands at 180 k-points) to 53 s (bands at 320 k-points) on 16 vCPUs (AMD EPYC), summing to 14 min.", "BoltzTraP2, band interpolation and Boltzmann transport, 3 runs (9 atoms, 16 bands): from 37 s (1,334 irreducible k-points) to 65 s (518 irreducible k-points) on 4 vCPUs (AMD EPYC), summing to 2.6 min.", "BoltzTraP2, band interpolation and Boltzmann transport (9 atoms, 17 bands, 3,588 irreducible k-points): 57 s on 32 vCPUs (AMD EPYC).", "Together these used 4.4 vCPU-hours."]}}